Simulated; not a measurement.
{"formula": "FrNiNbO2F4", "space_group": "C2", "property": "relaxed structure and formation energy", "method": {"name": "r²SCAN+U (U = 2.4 eV on Ni)", "program": "dft", "known_error": "On oxides and halides with a U in our tests, it missed measured formation enthalpies by 0.03 eV per atom and volumes by 1% on average."}, "notes": ["DFT took every step of the relaxation. No distortion of lower symmetry was looked for, except any that an order of spins or orbitals brings, so the crystal may be unstable against one.", "The values with spin–orbit coupling rest on a further run, with no atom moved and the spins started along c. All the others leave it out.", "The hull is built from a list of measured and predicted phases of these elements, in the same method. Most of those were relaxed by a learned potential and then loosely by DFT, which in a few left the potential's cell as it was.", "The energies of the metals with a U, and of O₂, F₂ and Cl₂, each have a shift that is fitted to measured formation enthalpies.", "In our tests on fluorides of Cr and Co, the method favoured the metal's higher valence by about 0.2 eV per metal atom, which bears on the energy above the hull.", "A label such as Fr1 counts that element's sites, in the structure's order.", "Our list of phases has no other structure of this formula, so none was compared.", "Nearly all the compounds of Fr from which the hull is built are copies of like elements' compounds, so a missing competing phase is likelier than usual.", "Francium has no stable isotope, so this crystal is radioactive.", "Its gap is called direct or indirect in the zone of the magnetic cell, which is twice as large as the crystal's primitive cell and folds its bands.", "In our tests on five chlorides and bromides, the gap in r²SCAN with a U was up to 1.5 eV too narrow. We have tested no fluoride, whose gap may be several eV too narrow.", "r²SCAN+U can choose the wrong magnetic order, or give one to a crystal that really has none."], "values": {"formation_energy_eV_per_atom": -2.875, "energy_above_hull_meV_per_atom": 0, "band_gap_eV": 3.59, "gap_is_direct": false, "least_direct_gap_eV": 3.63, "density_g_per_cm3": 5.48, "volume_Å3_per_atom": 16.24, "magnetic_order": "antiferromagnetic", "kind_of_order_is_decided_in_this_method": true, "net_moment_μB_per_formula_unit": 0.0, "formation_energy_with_spin_orbit_eV_per_atom": -2.874, "band_gap_with_spin_orbit_eV": 3.55, "dimensions_of_bonding": 3, "is_polar": true, "nearest_neighbours_Å": {"Nb–O": 1.78, "Ni–F": 1.99, "Ni–O": 1.99, "Nb–F": 2.0, "Fr–F": 3.14}, "neighbours": {"Fr1": "13 F (3 at 3.15 to 3.26 and 10 at 3.68 to 3.86 Å) and 3 O (1 at 3.31 and 2 at 3.33 Å) [2 more O at 3.83 Å]", "Fr2": "11 F (5 at 3.14 to 3.23 and 6 at 3.70 to 3.87 Å) and 7 O at 3.64 to 3.80 Å", "Ni": "1 O at 1.99 Å and 5 F at 1.99 to 2.07 Å [NiOF₅ octahedron, angles 87 to 95°]", "Nb": "3 O (1 at 1.78, 1 at 1.94 and 1 at 1.95 Å) and 3 F (1 at 2.00, 1 at 2.01 and 1 at 2.15 Å) [NbO₃F₃ octahedron, uneven bonds, angles 83 to 98°]", "O1 and O2": "2 Nb at 1.94 to 1.95 Å (135 to 159° apart) and 1 Fr at 3.31 to 3.64 Å", "O3": "1 Nb at 1.78 Å, 1 Ni at 1.99 Å (Nb–O–Ni 143°) and 3 Fr (1 at 3.33, 1 at 3.78 and 1 at 3.80 Å)", "F1 and F2": "2 Ni at 1.99 to 2.00 Å (136 to 139° apart) and 1 Fr at 3.20 to 3.26 Å", "F3 and F4": "1 Ni at 2.01 to 2.07 Å, 1 Nb at 2.01 to 2.15 Å (Ni–F–Nb 132 to 138°) and 2 Fr (1 at 3.15 to 3.23 and 1 at 3.68 to 3.70 Å)", "F5": "1 Nb at 2.00 Å, 1 Ni at 2.04 Å (Nb–F–Ni 138°) and 3 Fr (1 at 3.14, 1 at 3.73 and 1 at 3.83 Å)"}, "shortest_distances_of_other_pairs_Å": {"Ni–Nb": 3.57, "Nb–Nb": 3.61, "Ni–Ni": 3.71}, "lowest_mixture_of_other_formulas": [{"formula": "Fr2NbOF5", "space_group": "I4mm", "share_of_atoms": 0.5, "formation_energy_eV_per_atom": -3.249, "structure_is_by_analogy": true}, {"formula": "NiF2", "space_group": "P4_2/mnm", "share_of_atoms": 0.25, "formation_energy_eV_per_atom": -2.309, "structure_is_from": "the Materials Project"}, {"formula": "NiNb2O6", "space_group": "Pbcn", "share_of_atoms": 0.25, "formation_energy_eV_per_atom": -2.65, "structure_is_from": "the Materials Project"}], "energy_above_that_mixture_meV_per_atom": -10}, "structure": {"cell": {"a": 10.442, "b": 10.627, "c": 7.437, "beta": 134.89}, "sites": [["Fr", "2a", 0, 0, 0], ["Fr", "2b", 0, 0.2562, 0.5], ["Ni", "4c", 0.0006, 0.6228, 0.7513], ["Nb", "4c", 0.2429, 0.3811, 0.2605], ["O", "2a", 0, 0.3112, 0], ["O", "2b", 0, 0.9138, 0.5], ["O", "4c", 0.1891, 0.4993, 0.3673], ["F", "2a", 0, 0.6935, 0], ["F", "2b", 0, 0.5572, 0.5], ["F", "4c", 0.1998, 0.7441, 0.8868], ["F", "4c", 0.2003, 0.4923, 1.0045], ["F", "4c", 0.2027, 0.7465, 0.5064]], "relaxed_in": "r²SCAN+U (U = 2.4 eV on Ni)", "before_relaxation": {"source": "a guess, made by putting other elements into another crystal's structure, with its cell estimated from like compounds, by learned potentials and a fit to DFT's volumes", "space_group": "C2", "cell": {"a": 10.496, "b": 10.712, "c": 7.456, "beta": 134.6}, "sites": [["Fr", "2a", 0, 0, 0], ["Fr", "2b", 0, 0.2672, 0.5], ["Ni", "4c", 0.0011, 0.6247, 0.7522], ["Nb", "4c", 0.2423, 0.3832, 0.2605], ["O", "2a", 0, 0.3086, 0], ["O", "2b", 0, 0.9181, 0.5], ["O", "4c", 0.186, 0.5031, 0.3675], ["F", "2a", 0, 0.6956, 0], ["F", "2b", 0, 0.559, 0.5], ["F", "4c", 0.1995, 0.7456, 0.8892], ["F", "4c", 0.2003, 0.4946, 0.9996], ["F", "4c", 0.2015, 0.7479, 0.5002]]}}, "notes_on_the_results": {"notes": ["Through its 1 O and 5 F, Ni shares corners with 2 Ni (Ni–F–Ni 136 to 139°) and 4 Nb. Through its 3 O and 3 F, Nb shares corners with 4 Ni and 2 Nb (Nb–O–Nb 135 to 159°). That count leaves out Fr.", "The formation energy is relative to bcc Fr (a calculated form, as the solid has never been made), Ni's fitted energy, bcc Nb, O₂'s fitted energy and F₂'s fitted energy.", "The relaxed crystal is itself among the listed phases, one built by analogy with a form of CsNiNbO₂F₄.", "Occupations of the d shells' natural orbitals, out of 1 for each spin, with U = 2.4 eV on Ni: Ni, majority 1.00 × 4, 0.99 and minority 1.00 × 3, 0.12, 0.09."]}, "run_times": {"relaxation_and_ground_state": ["r²SCAN+U single point, 8 runs (18 atoms): from 33 s (24 k-points, spin-polarised, light settings) to 2.0 min (3×3×3 k-mesh, spin-polarised) on 4 vCPUs (Intel Xeon), summing to 7.7 min.", "r²SCAN+U single point, 10 runs (spin-polarised): from 15 s (36 atoms, 12 k-points, light settings) to 1.8 min (36 atoms, 64 k-points) on 16 vCPUs, summing to 6.9 min.", "r²SCAN+U relaxation (18 atoms, 3×3×3 k-mesh, spin-polarised, 7 steps): 82 s on 16 vCPUs (AMD EPYC).", "r²SCAN+U single point with band energies, 4 runs (36 atoms, spin-polarised): from 48 s (12 k-points, bands at 13 k-points) to 5.6 min (64 k-points, bands at 56 k-points) on 16 vCPUs, summing to 12 min.", "r²SCAN+U+SOC single point with band energies (36 atoms, 12 k-points, bands at 13 k-points): 6.7 min on 16 vCPUs (AMD EPYC).", "Together these used 7.7 vCPU-hours."]}}